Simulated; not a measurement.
{"formula": "C38H30Ge2O2Pt", "space_group": "P-1", "property": "spin–orbit splittings at the band edges", "method": {"name": "r²SCAN with spin–orbit coupling", "program": "dft", "known_error": "In our tests on 11 semiconductors with no atom heavier than tellurium, r²SCAN's split-off energies were typically 5% under the measured ones (in Carrier and Wei, arXiv:cond-mat/0403409), while its gaps are usually too narrow, and its spin splittings have had only one test against measurement (Sakano et al., arXiv:1205.3005)."}, "notes": ["The bands, and so the gap, were made self-consistent with spin–orbit coupling, with no atom moved.", "The crystal has an inversion, which with time reversal keeps every level twofold, so no band's spins are split.", "Coordinates of k are in the reciprocal axes of the conventional cell."], "caution": "The crystal's structure or ground state is in some doubt; see the notes after the results.", "values": {"r²SCAN_gap_without_the_coupling_eV": 1.67, "r²SCAN_gap_with_the_coupling_eV": 1.69, "valence_top_at": "zone-boundary point k = (0.5, 0.5, 0.5)", "conduction_bottom_at": "zone-boundary point k = (0, 0.5, 0.5)", "valence_spin_splitting_meV": 0, "valence_spin_splitting_coefficient_α_eV_Å": 0, "conduction_spin_splitting_meV": 0, "conduction_spin_splitting_coefficient_α_eV_Å": 0}, "structure": {"cell": {"a": 8.37, "b": 9.33, "c": 11.227, "alpha": 72.99, "beta": 78.11, "gamma": 66.16}, "sites": [["Pt", "1a", 0, 0, 0], ["Ge", "2i", 0.1756, 0.0985, 0.8065], ["H", "2i", -0.0181, 0.4205, 0.8875], ["H", "2i", 0.0343, 0.3884, 0.5877], ["H", "2i", 0.0243, 0.0684, 0.2541], ["H", "2i", 0.0657, 0.6462, 0.8815], ["H", "2i", 0.1833, 0.5418, 0.5611], ["H", "2i", 0.1517, 0.3954, 0.3079], ["H", "2i", 0.2375, 0.9991, 0.4014], ["H", "2i", 0.2276, 0.3299, 0.0988], ["H", "2i", 0.3199, 0.7322, 0.5548], ["H", "2i", 0.3518, 0.959, 0.5809], ["H", "2i", 0.3671, 0.6391, 0.798], ["H", "2i", 0.3634, 0.2502, 0.4678], ["H", "2i", 0.4206, 0.5922, 0.2872], ["H", "2i", 0.4971, 0.1809, 0.7194], ["H", "2i", 0.4913, 0.8774, 0.949], ["C", "2i", 0.0208, 0.1553, 0.6776], ["C", "2i", 0.0251, 0.6967, 0.4098], ["C", "2i", 0.058, 0.9521, 0.3209], ["C", "2i", 0.1136, 0.4157, 0.8495], ["C", "2i", 0.147, 0.6569, 0.4933], ["C", "2i", 0.1608, 0.5438, 0.8464], ["C", "2i", 0.1793, 0.913, 0.4041], ["C", "2i", 0.1804, 0.7944, 0.0352], ["C", "2i", 0.2246, 0.7647, 0.49], ["C", "2i", 0.2335, 0.2826, 0.8046], ["C", "2i", 0.2767, 0.3039, 0.2868], ["C", "2i", 0.3291, 0.5406, 0.7989], ["C", "2i", 0.3183, 0.2667, 0.17], ["C", "2i", 0.4, 0.9326, 0.7683], ["C", "2i", 0.4013, 0.2823, 0.7552], ["C", "2i", 0.3955, 0.2224, 0.3763], ["C", "2i", 0.444, 0.8955, 0.6512], ["C", "2i", 0.4487, 0.4104, 0.7519], ["C", "2i", 0.4786, 0.1493, 0.1429], ["O", "2i", 0.2877, 0.6695, 0.0565]], "relaxed_in": "r²SCAN+rVV10", "starting_structure": "a measured one from the Crystallography Open Database"}, "ground_state": {"method": "r²SCAN+rVV10", "program": "dft", "energy_above_hull_meV_per_atom": 223, "magnetic_order": "none"}, "notes_on_the_results": {"notes": ["Without the coupling, neither edge is a threefold level that lies clear of the other bands, so no split-off energy is given.", "The remaining notes are on the crystal's structure and ground state.", "Its volume ends 7% smaller than in the measured structure from which it began. The calculation leaves out thermal and zero-point expansion.", "In our tests on crystals of molecules, so narrow a gap in r²SCAN+rVV10 was typically 25 to 40% narrower than HSE06's."]}, "run_times": {"this_property": ["r²SCAN single point, 2 runs (73 atoms): 16 s (60 k-points) and 19 s (18 k-points) on 16 vCPUs.", "r²SCAN single point with band energies, 3 runs (73 atoms, 18 k-points): from 27 s (bands at 30 k-points) to 73 s (bands at 95 k-points) on 16 vCPUs (Intel Xeon), summing to 2.5 min.", "r²SCAN+SOC single point with band energies (73 atoms, 18 k-points, with a search for the band edges over many further k-points): 22 s on 16 vCPUs (AMD EPYC).", "Together these used 56 vCPU-minutes."]}}